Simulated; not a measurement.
{"formula": "Mn2GaGe", "space_group": "I4mm", "property": "orbital make-up of the electronic states", "method": {"name": "r²SCAN, with Löwdin's projections of the states", "program": "our DFT code", "known_error": "In our tests on 61 crystals, our DFT code and VASP agreed within 0.05 eV on a centre and 1 point on a share nine times in ten, but another choice of orbitals often changes a share by 10 to 60% of itself, and typically moves a centre by 0.1 eV, or by 0.3 for an early metal's d and 0.7 for a metal's p."}, "notes": ["Our DFT code projects the states on free atoms' orbitals, made orthogonal by Löwdin's method, and our own script averages over energy, so counts and shares are approximate.", "A shell's centre is the mean energy of the middle 80% of its filled states, over all its element's atoms, and its marks are the means around their 10% and 90% points. Its count includes its share of the bonds, so a formally empty shell has one too.", "Energies are from the Fermi level, and states are counted down to −12 eV, or −17 for Ga 4s, Ga 4p, Ge 4s and Ge 4p. A shell may have gaps between its marks, so its centre is a mean and needn't be a level. Weight in a distant band can pull a mark far out, and the centre too.", "Densities of states are of both spins, and are converged to about 5%, except beside narrow peaks and in dips. Those at the Fermi level are averaged over about 0.1 eV, so beside a steep edge they take in its tail.", "The rest of the states lies in shells that aren't named, such as most elements' outer s, or in no orbital, as between the atoms. Most metals' empty p shells aren't projected on, so their neighbours' counts and shares take in part of that weight.", "The remaining notes are on the crystal's structure and ground state.", "r²SCAN can give a metal moments that are too large, or that the real one lacks, and can choose the wrong order.", "r²SCAN's large moments on Mn made several metals' volumes over 5% too large in our tests."], "structure": {"cell": {"a": 2.894, "c": 14.995}, "sites": [["Mn", "2a", 0, 0, 0], ["Mn", "2a", 0, 0, 0.3879], ["Ga", "2a", 0, 0, 0.6105], ["Ge", "2a", 0, 0, 0.7773]], "relaxed_in": "r²SCAN", "starting_structure": "a calculated one from the Open Quantum Materials Database"}, "values": {"filled_shells": {"Mn 3d": {"electrons_per_atom": 5.7, "centre_eV": -3.11, "lower_mark_eV": -4.6, "upper_mark_eV": -1.1}, "Ga 4s": {"electrons_per_atom": 1.2, "centre_eV": -6.72, "lower_mark_eV": -9.8, "upper_mark_eV": -2.5}, "Ga 4p": {"electrons_per_atom": 2.3, "centre_eV": -3.64, "lower_mark_eV": -8.6, "upper_mark_eV": -0.8}, "Ge 4s": {"electrons_per_atom": 1.5, "centre_eV": -8.77, "lower_mark_eV": -11.7, "upper_mark_eV": -3.0}, "Ge 4p": {"electrons_per_atom": 2.9, "centre_eV": -3.79, "lower_mark_eV": -8.4, "upper_mark_eV": -1.0}}, "states_at_the_fermi_level_per_eV_per_atom": 0.32, "mean_states_per_eV_per_atom_in_ranges_from_the_fermi_level": {"−1.5 to 0 eV": 0.52, "−0.3 to 0 eV": 0.38, "0 to 0.3 eV": 0.29, "0 to 1.5 eV": 0.62}, "shares_at_the_fermi_level_percent": {"Mn 3d": 64, "Ga 4p": 14, "Ge 4p": 10, "Ge 4s": 2, "Ga 4s": 2, "the rest": 8}, "states_at_the_fermi_level_per_eV_per_atom_of_its_element": {"Mn 3d": 0.41, "Ga 4s": 0.022, "Ga 4p": 0.18, "Ge 4s": 0.031, "Ge 4p": 0.13}}, "ground_state": {"method": "r²SCAN", "program": "our DFT code", "energy_above_hull_meV_per_atom": 88, "magnetic_order": "ferrimagnetic"}, "notes_on_the_results": {"notes": ["Within 1.5 eV of the Fermi level the density of states, per eV and atom and averaged over about 0.1 eV, is highest (1.45) at the upper end of that range. Within 1.5 eV of the Fermi level it is lowest (0.24) at +0.25 eV.", "The remaining notes are on the crystal's structure and ground state.", "Its opposed Mn moments are equal, as in an antiferromagnet, and it counts as ferrimagnetic only because no symmetry relates their sites."]}, "run_times": {"this_property": ["Our DFT code, r²SCAN single point with density of states (4 atoms, 12×12×12 k-mesh, 23×23×23 k-mesh for the density of states, spin-polarised): 44 s on 16 vCPUs (AMD EPYC)."]}}